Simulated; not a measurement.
{"title": "SiCl₄ leaving (*Si)SiCl₃, with a neighbour's Cl, on Si₀.₅Ge₀.₅(100)-(2×1), with one Cl on each dimer atom (after 2 HCl), at site 6", "sort": "elimination of a saturated product", "process": "chemical etching, by neutral molecules or atoms in a vacuum, with no ions, light or solvent", "equation": "(*Si)SiCl₃ + *Ge–Cl → *Si–*Ge + SiCl₄(g), where the two that stay were already bonded before the step", "notation": "A star marks an atom that is bound to the rest of the solid, a dot a dangling bond, and (g) one molecule or atom in the gas.", "surface": "Si₀.₅Ge₀.₅(100)-(2×1), with one Cl on each dimer atom. The surface had already been through (*GeCl)(*Si)₂SiCl + HCl(g) → (*Si)₂SiCl₂ + *GeHCl. Then came (*Si)₂SiCl₂ + HCl(g) → (*Si)SiCl₃ + *SiH. Each earlier step gave the lowest such product that a search found, whatever its barrier.", "series": [{"series": "A surface atom takes a neighbour's end group (the atom's end groups: Cl₃; the atom's bonds to the solid: 1; the earlier steps: 2 × HCl; the group that moves: Cl)", "what_changes": "the surface and its site", "here": "Si₀.₅Ge₀.₅(100)-(2×1), with one Cl on each dimer atom; site 6; (*Si)SiCl₃"}], "method": {"slab": "The slab was cut from the bulk crystal, with 7 atomic layers and an H-capped back. The lowest 2 layers and their H are held. For this record DFT relaxed all but the 32 held atoms of the slab's 84 (Ge₂₈Si₂₈H₁₈Cl₁₀), in a periodic cell of 11.07 by 11.07 Å at 90° (1.22 nm²) that is 27.5 Å high. The cell's sides and the held atoms' places were set beforehand, with our DFT code, another plane-wave PAW code.", "dft": "Plane-wave PAW DFT in VASP 6.6.1, with a cutoff of 500 eV, a 2×2 mesh of k-points shifted from Γ by 0.5 and 0.5 of a step, Gaussian smearing of 0.01 eV and a dipole correction. Each gas is one molecule in a box, at the same cutoff. The PAW datasets are VASP's Cl_h, Ge_GW, Ge_d, H_GW and Si, whose projectors are applied in real space on slabs. Of an element's two, the one with the d shell as valence is for its atoms in the bonds that the search named, those that leave, those bound to N, O or F before the step, and a gas's. Structures were converged on r²SCAN+rVV10's own forces, to 0.03 eV/Å unless a doubt says otherwise, by our optimiser, in which a learned potential only chooses the next point. Each energy is then a single point from a fresh start, with its total moment held at a whole number. Where a closed shell on a slab had orbitals that polarise easily, or a narrow gap, a start with opposed moments was tried too, and a triplet if that won, if the gap was narrow or, in r²SCAN+rVV10, if one atom had filled and empty levels close together. A molecule with a small gap was tried at other total moments. Other methods began from r²SCAN+rVV10's moments, and on a slab kept an open shell's total. The lowest state is given, and that search can miss a lower one. The values in HSE06-D3(BJ), rev-vdW-DF2 and RPBE are such single points on r²SCAN+rVV10's structures, and not those methods' own minima or saddles. RPBE has no dispersion term, so can put a state that dispersion binds, as it does a large adsorbed molecule, far too high. Short launches in RPBE start each run, seed its spins, and print the charges of r²SCAN+rVV10's orbitals, which they then hold still. Their energies and forces, of which VASP can warn, aren't used. HSE06's exact exchange is on VASP's coarser grid (PRECFOCK = Fast), which by an estimate puts about 1% of such cases off by 0.02 to 0.05 eV, or over 10% of a small value.", "search": "Paths were searched with the potential PET-MAD (PET-MAD-S 1.6, learned from r²SCAN without spin), with D3(BJ) added. From 1 choice of reacting atoms it relaxed 96 poses with the bonds half made, tried to climb from 2 of them to saddles, and drove the bonds from 10 other starts, and found 11 paths, repeats included. 2 of the lowest paths were then tried in DFT. The record gives the lowest, preferring those without side reactions. Each saddle has a negative curvature in DFT, and was followed down on both sides. A lower path, or another reaction altogether, may exist. Beside those counts, a second search from 22 new starts, with another learned potential, offered DFT one further path. The path that is given came from it. The lowest product was also sought by a second search, from new starts.", "clusters": "A value “on a cluster” is the slab's in HSE06-D3(BJ), plus the named method's less HSE06-D3(BJ)'s on H12Cl4Ge4Si4, which is cut from each structure around the reacting atoms, with H on its 12 cut bonds. A gas is its own cluster. Those runs are PySCF's, all-electron and scalar-relativistic (X2C), with density fitting and no counterpoise correction. The functionals are in x2c-TZVPPall with added diffuse functions, and the VV10 and rVV10 terms are evaluated on densities that were converged without them. Whatever the cluster leaves out, such as most of a molecule's binding by dispersion, stays the hybrid's. As a test of the cut, the change from r²SCAN+rVV10 to HSE06-D3(BJ) in the barrier differs by 0.03 eV between cluster and slab, or 2% of that value. In six steps of deposition, ωB97M-V's values on a cluster lay a mean 0.07 eV (6%) from its values on the whole slab in our DFT code, mostly binding more, and 0.19 eV (25%) for one adsorption.", "zero_point_terms": "They are harmonic, from the vibrations of 11 atoms at and around the reacting bonds, with all the others held. DFT's are from central differences of 0.03 Å, which soften the turning of an X–H, so that a free H₂'s or HF's reads up to about 200i cm⁻¹. "}, "known_errors": ["Against seven measured activation energies of eliminations from silanes, halodisilanes and germanes in the gas, r²SCAN+rVV10 with zero-point terms was off by 0.18 eV on average (8%), and missed our mark on the changes between like reactions (0.28 eV off, or about 100% of their mean size). On those molecules ωB97M-V (7%) and CCSD(T) (5%) met our marks. Taking SiF₂, SiCl₂, GeCl₂ or GeBr₂ out of a whole dimer on a perfect (100) terrace needed about twice the energy that their measured desorption temperatures imply (2.1 eV or 93% more, for an assumed prefactor of 10¹⁴ per second), which missed our mark, so a real face probably loses them by another route. These checks, and any counts of repeated searches, are from calculations in our DFT code, another code. The quickest 26 of 28 steps that were searched afresh in both codes had the same sort of outcome, though in one a search found only a part of the path. Their r²SCAN+rVV10 barriers and other energies differed by a mean 0.018 eV (under 2%), and by at most 0.05 eV but for two reaction energies (0.13 and 0.28 eV), whose searches probably found different products. The other 2 weren't compared.", "In a random 44 steps with a whole barrier, a harder search from another seed moved that by a mean 0.04 eV (3%), and lowered no highest saddle by over 0.05 eV, but in two it found only a barrier 0.3 or 0.5 eV (5 or 48%) higher. Of eight with a partial or stray path, it lowered one by 1.05 eV (75% of those barriers' mean). Of 11 with no barrier, it gave a saddle in one. ", "Energies are electronic ones, extrapolated to no smearing, with no zero-point, thermal or entropy terms and no spin–orbit coupling. They hold for this slab and coverage, and the slab's size wasn't varied for this case.", "A surface that earlier steps prepared may not be in its lowest form. ", "The earlier steps leave the group in a pit, where its neighbours' new atoms can press on it, and its leaving relieves that strain. "], "doubts": ["The alloy is one random arrangement, with each layer half Ge and every dimer Si–Ge, whereas Ge gathers at a real face.", "Some of these results are doubtful; see the notes after them."], "reacting_bonds": {"mechanism_searched": "The reacting Si atom takes Cl from a nearby atom, and leaves. The two atoms that lose a bond are free to join.", "site_and_mechanism": "from a nearby atom", "bonds_to_form": ["Si55–Cl74"], "bonds_to_break": ["Ge50–Cl74", "Si55–Si47"], "pairs_that_the_search_drew_together": ["Ge50–Si47"]}, "outcome": "One saddle was found on the path.", "values": [{"quantity": "barrier", "definition": "The energy of the saddle less that of the surface before the step.", "eV": {"r²SCAN+rVV10": 1.4, "HSE06-D3(BJ)": 1.42, "rev-vdW-DF2": 1.2, "RPBE": 0.75, "ωB97M-V on a cluster": 1.49}, "agreement": "The slab's 3 methods with dispersion span 0.22 eV, or 16% of r²SCAN+rVV10's value.", "zero_point_term_to_add_eV": {"r²SCAN+rVV10": -0.03}}, {"quantity": "reverse barrier", "definition": "The energy of the saddle less that of the path's end.", "eV": {"r²SCAN+rVV10": 0.82, "HSE06-D3(BJ)": 0.78, "rev-vdW-DF2": 0.72, "RPBE": 1.3, "ωB97M-V on a cluster": 0.93}, "agreement": "The slab's 3 methods with dispersion span 0.10 eV, or 12% of r²SCAN+rVV10's value.", "zero_point_term_to_add_eV": {"r²SCAN+rVV10": 0.0}}, {"quantity": "reaction energy", "definition": "The energy of the products apart less that of the surface before the step. It's negative where the step releases energy. The surface after is the lowest of 2 relaxed forms.", "eV": {"r²SCAN+rVV10": 0.7, "HSE06-D3(BJ)": 0.98, "rev-vdW-DF2": 0.56, "RPBE": -1.3, "ωB97M-V on a cluster": 0.84}, "agreement": "The slab's 3 methods with dispersion agree on the sign, and span 0.42 eV, or 60% of r²SCAN+rVV10's value. RPBE, without dispersion, has the opposite sign to r²SCAN+rVV10.", "zero_point_term_to_add_eV": {"r²SCAN+rVV10": -0.04}}, {"quantity": "reaction energy before anything leaves", "definition": "The energy of the path's end less that of the surface before the step.", "eV": {"r²SCAN+rVV10": 0.58, "HSE06-D3(BJ)": 0.64, "rev-vdW-DF2": 0.48, "RPBE": -0.55, "ωB97M-V on a cluster": 0.56}, "agreement": "The slab's 3 methods with dispersion agree on the sign, and span 0.16 eV, or 28% of r²SCAN+rVV10's value. RPBE, without dispersion, has the opposite sign to r²SCAN+rVV10.", "zero_point_term_to_add_eV": {"r²SCAN+rVV10": -0.03}}, {"quantity": "desorption energy of what leaves", "definition": "The energy of the products apart less that of the path's end. It includes the surface's relaxation afterwards, and no barrier to it was searched for.", "eV": {"r²SCAN+rVV10": 0.12, "HSE06-D3(BJ)": 0.33, "rev-vdW-DF2": 0.07, "RPBE": -0.75, "ωB97M-V on a cluster": 0.29}, "agreement": "The slab's 3 methods with dispersion agree on the sign, and span 0.26 eV, or 217% of r²SCAN+rVV10's value. RPBE, without dispersion, has the opposite sign to r²SCAN+rVV10.", "zero_point_term_to_add_eV": {"r²SCAN+rVV10": -0.01}}], "rate_constants": {"about": "log₁₀ of rates in s⁻¹ over one saddle at one site, by harmonic transition-state theory. Each takes its method's energies, and r²SCAN+rVV10's quantum vibrations of the atoms that the zero-point terms cover, with those under 50 cm⁻¹ raised to that. The spread is that of the methods with dispersion. It isn't the whole error, since tunnelling, other paths, anharmonic motion and the other atoms' entropy are left out. None is given where a barrier is too low for the theory, or from a molecule that the method binds by under 3kT. They haven't been checked against measurements, and aren't rates of growth or etching.", "tables": [{"of": "From the surface before the step over the saddle.", "rates": [{"celsius": 25, "log10_per_second": {"r²SCAN+rVV10": -10.3, "HSE06-D3(BJ)": -10.7, "rev-vdW-DF2": -6.9, "RPBE": 0.8, "ωB97M-V on a cluster": -11.8}, "spread_in_decades": 4.9}, {"celsius": 250, "log10_per_second": {"r²SCAN+rVV10": -0.2, "HSE06-D3(BJ)": -0.4, "rev-vdW-DF2": 1.7, "RPBE": 6.1, "ωB97M-V on a cluster": -1.0}, "spread_in_decades": 2.7}, {"celsius": 600, "log10_per_second": {"r²SCAN+rVV10": 5.2, "HSE06-D3(BJ)": 5.1, "rev-vdW-DF2": 6.4, "RPBE": 9.0, "ωB97M-V on a cluster": 4.7}, "spread_in_decades": 1.7}]}, {"of": "Backwards from the path's end over the saddle.", "rates": [{"celsius": 25, "log10_per_second": {"r²SCAN+rVV10": -2.1, "HSE06-D3(BJ)": -1.4, "rev-vdW-DF2": null, "RPBE": null, "ωB97M-V on a cluster": -4.0}}, {"celsius": 250, "log10_per_second": {"r²SCAN+rVV10": null, "HSE06-D3(BJ)": 4.2, "rev-vdW-DF2": null, "RPBE": null, "ωB97M-V on a cluster": 2.7}}, {"celsius": 600, "log10_per_second": {"r²SCAN+rVV10": null, "HSE06-D3(BJ)": 7.2, "rev-vdW-DF2": null, "RPBE": null, "ωB97M-V on a cluster": 6.3}}]}]}, "notes": ["A separate search over sites and conformers found no product of this equation alone that lies more than 0.05 eV below this path's."], "states": {"about": "All of these are r²SCAN+rVV10's, unless a key names another method. An atom's number is its place in the cell, and a bonded neighbour is any atom within about 1.3 times the sum of the covalent radii, which at a saddle can be a mere contact. Energies count from the surface before the step, with any arriving gas far away. An imaginary wavenumber is from DFT's curvature along a direction that the optimiser's model gave, so its size is roughly a lower limit. A slab's gap and edges are those of the whole thin slab at its k-points, surface states and underside included, so they aren't the material's own. Those points omit Γ, so they can overstate even the slab's gap, and serve only to compare states. Where a molecule has no bound empty level, its LUMO is a state of its box. The dipole is the whole cell's, and is positive where its positive end is on top. Bader's charges are left out where their basins were doubtful, and on a slab with covalent bonds between like atoms, where their signs can mislead. Hirshfeld's are on another scale, and are usually several times smaller. ", "in_order": [{"state": "the surface before the step", "is": "a minimum", "energy_eV": 0.0, "lengths_Å": {"Si55–Cl74": 3.75, "Ge50–Cl74": 2.17, "Si55–Si47": 2.38, "Ge50–Si47": 2.44}, "bonded_neighbours_Å": {"Si47": "Si55 2.38, Ge39 2.43, Ge50 2.44, Ge38 2.44", "Ge50": "Cl74 2.17, Si42 2.38, Si47 2.44, Si53 2.45", "Si55": "Cl79 2.04, Cl81 2.04, Cl83 2.04, Si47 2.38", "Cl74": "Ge50 2.17"}, "hirshfeld_charges_e": {"Si47": 0.02, "Ge50": 0.09, "Si55": 0.26, "Cl74": -0.13}, "gap_eV": {"r²SCAN+rVV10": 1.67, "HSE06-D3(BJ)": 2.07}, "band_edges_from_the_vacuum_eV": {"r²SCAN+rVV10": {"highest_filled": -6.26, "lowest_empty": -4.59}, "HSE06-D3(BJ)": {"highest_filled": -6.55, "lowest_empty": -4.48}}, "dipole_e_Å": -0.85}, {"state": "the path's start", "is": "a minimum", "energy_eV": 0.0, "lengths_Å": {"Si55–Cl74": 3.75, "Ge50–Cl74": 2.17, "Si55–Si47": 2.38, "Ge50–Si47": 2.44}}, {"state": "the saddle", "is": "a saddle", "energy_eV": 1.4, "lengths_Å": {"Si55–Cl74": 2.29, "Ge50–Cl74": 2.36, "Si55–Si47": 3.33, "Ge50–Si47": 2.36}, "angles_deg": {"Ge50–Cl74–Si55": 104, "Si47–Si55–Cl74": 72}, "bonded_neighbours_Å": {"Si47": "Ge50 2.36, Ge38 2.43, Ge39 2.43", "Ge50": "Cl74 2.36, Si47 2.36, Si42 2.37, Si53 2.47", "Si55": "Cl83 2.02, Cl79 2.04, Cl81 2.04, Cl74 2.29", "Cl74": "Si55 2.29, Ge50 2.36"}, "hirshfeld_charges_e": {"Si47": -0.04, "Ge50": 0.07, "Si55": 0.34, "Cl74": 0.01}, "gap_eV": {"r²SCAN+rVV10": 1.34, "HSE06-D3(BJ)": 1.72}, "dipole_e_Å": -0.63}, {"state": "the path's end", "is": "a minimum", "energy_eV": 0.58, "lengths_Å": {"Si55–Cl74": 2.05, "Ge50–Cl74": 3.09, "Si55–Si47": 4.85, "Ge50–Si47": 2.31}, "bonded_neighbours_Å": {"Si47": "Ge50 2.31, Ge39 2.41, Ge38 2.44", "Ge50": "Si47 2.31, Si42 2.36, Si53 2.45", "Si55": "Cl81 2.01, Cl83 2.01, Cl79 2.02, Cl74 2.05", "Cl74": "Si55 2.05"}, "hirshfeld_charges_e": {"Si47": -0.04, "Ge50": 0.06, "Si55": 0.35, "Cl74": -0.04}, "gap_eV": {"r²SCAN+rVV10": 0.91, "HSE06-D3(BJ)": 1.29}, "dipole_e_Å": -0.51}, {"state": "the surface after the step", "is": "a minimum", "lengths_Å": {"Ge50–Si47": 2.36}, "bonded_neighbours_Å": {"Si47": "Ge38 2.35, Ge50 2.36, Ge39 2.39", "Ge50": "Si47 2.36, Si42 2.49, Si53 2.51"}, "hirshfeld_charges_e": {"Si47": 0.09, "Ge50": -0.02}, "gap_eV": {"r²SCAN+rVV10": 1.12, "HSE06-D3(BJ)": 1.52}, "band_edges_from_the_vacuum_eV": {"r²SCAN+rVV10": {"highest_filled": -6.23, "lowest_empty": -5.11}, "HSE06-D3(BJ)": {"highest_filled": -6.48, "lowest_empty": -4.96}}, "dipole_e_Å": -0.84}, {"state": "the leaving gas", "is": "a molecule of SiCl₄", "lengths_Å": {"Si55–Cl74": 2.02}, "bonded_neighbours_Å": {"Si55": "Cl74 2.02, Cl83 2.02, Cl79 2.02, Cl81 2.02", "Cl74": "Si55 2.02"}, "hirshfeld_charges_e": {"Si55": 0.34, "Cl74": -0.09}, "homo_lumo_gap_eV": {"r²SCAN+rVV10": 7.12, "HSE06-D3(BJ)": 7.91}}]}, "structures": {"about": "Positions in Å of the reacting groups and the atoms that hold them, with the vacuum along +z. The minima and saddles are r²SCAN+rVV10's. The slab is periodic in its plane, so two bonded atoms may be printed a cell apart.", "the path's start": "Ge38 11.06 8.41 12.54; Ge39 8.32 11.03 12.71; Si42 6.90 6.76 13.82; Si47 9.66 9.60 14.15; Ge50 8.71 7.58 15.13; Si53 10.56 5.96 15.16; Si55 10.06 10.55 16.29; Cl74 7.96 7.58 17.17; Cl79 11.00 12.33 16.63; Cl81 8.13 10.87 16.86; Cl83 10.91 9.20 17.56", "the saddle": "Ge38 11.04 8.43 12.51; Ge39 8.39 10.98 12.67; Si42 6.89 6.78 13.82; Si47 9.83 9.72 14.17; Ge50 8.80 7.71 14.85; Si53 10.54 5.98 15.14; Si55 9.80 10.04 17.49; Cl74 8.10 8.62 16.90; Cl79 10.77 11.78 17.04; Cl81 8.73 10.59 19.14; Cl83 11.19 8.66 17.96", "the path's end": "Ge38 11.03 8.36 12.47; Ge39 8.38 10.98 12.61; Si42 6.92 6.83 13.89; Si47 9.92 9.83 14.07; Ge50 8.93 7.83 14.65; Si53 10.56 6.06 15.11; Si55 9.09 9.41 18.83; Cl74 7.95 8.29 17.55; Cl79 10.52 10.38 17.79; Cl81 7.89 10.73 19.76; Cl83 9.95 8.16 20.16"}, "notes_on_the_results": {"doubts": ["The layer is crowded, with a Cl of the reacting atom 3.13 Å from another atom's, and the energies include that strain or its relief."]}, "run_times": ["search for the lowest product with the learned potential PET-MAD and D3(BJ), 3 runs (82 to 84 atoms): 166 to 216 s each on 16 vCPUs (AMD EPYC).", "relaxations with the learned potential PET-MAD and D3(BJ) (84 atoms): 213 s on 8 vCPUs (AMD EPYC).", "search for the step's paths with the learned potential PET-MAD and D3(BJ) (84 atoms): 649 s on 16 vCPUs (AMD EPYC).", "starts for a second search with the learned potential PET-MAD and D3(BJ) (84 atoms): 373 s on 8 vCPUs (AMD EPYC).", "searches for saddles and their ends with a learned potential, and not DFT (84 atoms): 19 s on one shared H100.", "single points on a second search's paths with the learned potential PET-MAD and D3(BJ) (84 atoms): 36 s on 4 vCPUs (AMD EPYC).", "first guesses at the step's saddles with the learned potential PET-MAD and D3(BJ) (84 atoms): 188 s on 16 vCPUs (Intel Xeon).", "relaxations with a learned potential, and not DFT (79 atoms): 9 s on one shared H100.", "checks of the proposed structures with the learned potential PET-MAD and D3(BJ) (84 atoms): 35 s on 8 vCPUs (AMD EPYC).", "single points of a molecule or a capped cluster in HSE06-D3(BJ), ωB97M-V, r²SCAN+rVV10, in a triple-zeta basis, in PySCF, 4 runs (19 to 24 atoms): 139 to 393 s each on 16 vCPUs (AMD EPYC).", "single points of a molecule or a capped cluster in HSE06-D3(BJ), ωB97M-V, r²SCAN+rVV10, in a triple-zeta basis, in PySCF (5 atoms): 37 s on 8 vCPUs (AMD EPYC)."]}